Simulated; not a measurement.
{"formula": "Sc2InSn2", "space_group": "P4/mbm", "property": "relaxed structure and formation energy", "method": {"name": "r²SCAN", "program": "dft", "known_error": "On alloys and other crystals with few anions or none in our tests, it missed measured formation enthalpies by 0.05 eV per atom and volumes by 1.5% on average. Its competing phases and elements may have used any of our builds. Put on one zero, their energies agreed within 0.13 meV per atom in nine of ten, but about one magnetic run in fifty ended in another state."}, "notes": ["A learned potential took the relaxation's first steps, and DFT finished it. No distortion of lower symmetry was looked for, except any that an order of spins or orbitals brings, so the crystal may be unstable against one.", "The values with spin–orbit coupling rest on a further run, with no atom moved. All the others leave it out.", "The hull is built from a list of measured and predicted phases of these elements, in the same method. Most of those were relaxed by a learned potential and then loosely by DFT, which in a few left the potential's cell as it was.", "In our tests the cohesive energies of 22 transition metals missed by 0.4 eV per atom on average, and a compound carries its elements' errors in proportion.", "The states at the Fermi level are averaged over about 0.1 eV.", "The formation energy is relative to hcp Sc (ferromagnetic in r²SCAN, unlike the real metal; the moments lower that metal by about 40 meV per Sc atom), tetragonal In and grey Sn.", "Our list of phases has no other structure of this formula, so none was compared.", "r²SCAN puts grey tin, the reference for Sn, about 0.1 eV per atom too far below white tin, the metal (against the real difference in Mehl et al., arXiv:2010.07168). So a metal's formation energy can be about 0.1 eV too high for each Sn atom, as our fit to measured intermetallics also finds, with a wide scatter. That changes its energy above the hull only where elemental Sn is a competing phase."], "values": {"formation_energy_eV_per_atom": -0.434, "energy_above_hull_meV_per_atom": 137, "cohesive_energy_eV_per_atom": 3.83, "band_gap_eV": 0.0, "states_at_fermi_level_per_eV_per_atom": 0.62, "unenhanced_sommerfeld_coefficient_mJ_per_K2_per_mol_of_atoms": 1.46, "density_g_per_cm3": 6.15, "volume_Å3_per_atom": 23.86, "magnetic_order": "none", "formation_energy_with_spin_orbit_eV_per_atom": -0.436, "band_gap_with_spin_orbit_eV": 0.0, "states_at_fermi_level_with_spin_orbit_per_eV_per_atom": 0.62, "dimensions_of_bonding": 3, "is_polar": false, "nearest_neighbours_Å": {"Sn–Sn": 2.85, "Sc–Sn": 2.95, "In–Sn": 2.96}, "neighbours": {"Sc": "6 Sn (2 at 2.95 and 4 at 3.12 Å), 4 In at 3.49 Å and 1 Sc at 3.69 Å", "In": "4 Sn at 2.96 Å and 8 Sc at 3.49 Å [distorted cuboctahedron]", "Sn": "1 Sn at 2.85 Å, 6 Sc (2 at 2.95 and 4 at 3.12 Å) and 2 In at 2.96 Å"}, "lowest_mixture_of_other_formulas": [{"formula": "ScSn", "space_group": "I4_1/amd", "share_of_atoms": 0.533, "formation_energy_eV_per_atom": -0.695, "structure_is_by_analogy": true}, {"formula": "ScIn3", "space_group": "Pm-3m", "share_of_atoms": 0.267, "formation_energy_eV_per_atom": -0.396, "structure_is_from": "the Materials Project"}, {"formula": "ScSn2", "space_group": "I4_1/amd", "share_of_atoms": 0.2, "formation_energy_eV_per_atom": -0.473, "structure_is_from": "the Materials Project"}], "energy_above_that_mixture_meV_per_atom": 137}, "structure": {"cell": {"a": 7.584, "c": 4.149}, "sites": [["Sc", "4g", 0.1718, 0.6718, 0], ["In", "2b", 0, 0, 0.5], ["Sn", "4h", 0.3669, 0.8669, 0.5]], "relaxed_in": "r²SCAN", "before_relaxation": {"source": "a guess, made by putting other elements into a known structure and scaling its cell", "space_group": "P4/mbm", "cell": {"a": 7.508, "c": 4.206}, "sites": [["Sc", "4g", 0.1791, 0.6791, 0], ["In", "2b", 0, 0, 0.5], ["Sn", "4h", 0.3789, 0.8789, 0.5]]}}, "notes_on_the_results": {"notes": ["No lower state came from starting with parallel or opposed spins."]}, "run_times": {"relaxation_and_ground_state": ["The learned potential PET-MAD, first guess at the structure, which DFT may not use (10 atoms): 11 s on 4 vCPUs (AMD EPYC).", "r²SCAN single point, 9 runs (10 atoms): from 7 s (160 k-points, light settings) to 23 s (160 k-points, spin-polarised, light settings) on 4 vCPUs (AMD EPYC), summing to 2.0 min.", "r²SCAN single point, 3 runs (20 atoms, 96 k-points, spin-polarised, light settings): 9 to 15 s each on 16 vCPUs (AMD EPYC), summing to 34 s.", "r²SCAN relaxation (10 atoms, 160 k-points, 5 steps): 11 s on 16 vCPUs (AMD EPYC).", "r²SCAN single point with band energies (10 atoms, 180 k-points, bands at 109 k-points): 7 s on 16 vCPUs (AMD EPYC).", "r²SCAN single point with density of states (10 atoms, 108 k-points, 864-point k-mesh for the density of states): 17 s on 4 vCPUs (AMD EPYC).", "r²SCAN+SOC single point with density of states (10 atoms, 108 k-points, 864-point k-mesh for the density of states): 33 s on 16 vCPUs (AMD EPYC).", "Together these used 33 vCPU-minutes."]}}